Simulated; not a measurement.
{"formula": "Ba2AuAt", "space_group": "R-3m", "property": "band gap", "method": {"name": "HSE06, without phonons or spin–orbit coupling, but for the values that name the coupling", "program": "dft", "known_error": "In our tests HSE06 closed several narrow gaps, of up to 0.3 eV, and an optical one of 0.75 eV. A zero can also be false where the real crystal has a lower symmetry."}, "notes": ["The calculation keeps the crystal's symmetry, so it could miss a gap that needs orbitals or charges to order, or atoms to pair.", "The change that spin–orbit coupling makes to the gap is from HSE06 made self-consistent with it.", "A gap that the coupling opens usually lies between inverted bands.", "The remaining notes are on the crystal's structure and ground state.", "Nearly all the compounds of At from which the hull is built are copies of like elements' compounds, so a missing competing phase is likelier than usual.", "Spin–orbit coupling, left out unless a result names it, is strong in At. In our r²SCAN tests it raised four astatides' formation energies by 0.2 eV per At atom, lowered KAtF₄'s by as much, and narrowed the astatides' gaps by up to 0.9 eV.", "The ground state's two gaps alone don't show whether spin–orbit coupling has inverted the bands."], "structure": {"cell": {"a": 4.672, "c": 26.696}, "sites": [["Ba", "6c", 0, 0, 0.2654], ["Au", "3a", 0, 0, 0], ["At", "3b", 0, 0, 0.5]], "relaxed_in": "r²SCAN+rVV10", "starting_structure": "a guess, made by putting other elements into another crystal's structure, with its cell estimated from like compounds, by learned potentials and a fit to DFT's volumes"}, "values": {"band_gap_eV": 0.0, "band_gap_with_spin_orbit_eV": 0.21}, "ground_state": {"method": "r²SCAN+rVV10", "program": "dft", "energy_above_hull_meV_per_atom": 0, "band_gap_eV": 0.0, "band_gap_with_spin_orbit_eV": 0.08, "magnetic_order": "none"}, "notes_on_the_results": {"notes": ["The valence and conduction bands overlap, by at least 0.11 eV."]}, "run_times": {"this_property": ["HSE06 single point with band energies (4 atoms, 100 k-points, bands at 10 k-points): 43 s on 16 vCPUs (Intel Xeon).", "HSE06+SOC single point with band energies, 3 runs (4 atoms, 100 k-points): from 7.1 min (bands at 4 k-points) to 18 min (bands at 19 k-points) on 16 vCPUs (Intel Xeon), summing to 41 min.", "Together these used 11 vCPU-hours."]}}